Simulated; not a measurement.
{"formula": "Hf3Co2Zn3", "space_group": "P-62m", "property": "altermagnetism and spin splitting", "method": {"name": "r²SCAN", "program": "dft", "known_error": "Its classing of a given order agreed with a second analysis for all 137 antiferromagnets in our tests, and r²SCAN overstated the largest splitting by 40% in the one metal that we set against photoemission (Yang et al., arXiv:2405.12575)."}, "notes": ["The remaining notes are on the crystal's structure and ground state.", "r²SCAN puts the magnetic metals Cr, Fe and Co too low in energy beside many of their compounds, so one that has been made can seem unstable, most of all where that element is among its competing phases.", "r²SCAN can give a metal moments that are too large, or that the real one lacks, and can choose the wrong order."], "caution": "Some of these results are doubtful; see the notes after them.", "values": {"is_altermagnet": true, "largest_spin_moment_within_a_sphere_μB": 0.78, "wave_type": "i", "mean_splitting_in_the_top_1_eV_of_filled_states_eV": 0.023, "mean_splitting_in_the_bottom_1_eV_of_empty_states_eV": 0.012, "largest_splitting_in_those_filled_states_eV": 0.143, "largest_spin_polarisation_of_a_current_percent": 0, "is_clearly_below_other_sorts_of_order": null, "best_other_order_less_best_altermagnet_meV_per_magnetic_atom": 4.2}, "structure": {"cell": {"a": 6.844, "c": 3.185}, "sites": [["Hf", "3f", 0.4229, 0, 0], ["Co", "2d", "1/3", "2/3", 0.5], ["Zn", "3g", 0.7733, 0, 0.5]], "relaxed_in": "r²SCAN", "starting_structure": "a calculated one from the Alexandria database"}, "ground_state": {"method": "r²SCAN", "program": "dft", "energy_above_hull_meV_per_atom": 55, "magnetic_order": "antiferromagnetic"}, "notes_on_the_results": {"notes": ["Those differ slightly, which adds to the error of any difference between the runs, and can by itself fail a check.", "In the calculated order, spins are parallel out to 3.19 Å, and opposed in all of the Co–Co pairs at 3.95 Å and in all at 5.08 Å. The real crystal's pattern can be another.", "It is an altermagnet, of i-wave type. No translation or inversion takes one spin's atoms to the other's, but a twofold rotation does. So the two spins' bands are split, with a sign that changes across six surfaces through Γ. Of the orders that were searched, the best that isn't an altermagnet lies 4.2 meV per Co higher. That compares the best order of each sort on the structure and k-points of the search's rougher runs, and so leaves out what each gains by relaxing. An order that alternates from cell to cell is no altermagnet. For each of the 3 distinct ways to double the cell, the one that is most like this order was also run, with no atom moved from this order's own relaxed structure. The lowest of those, which alternates across the (100) planes, lies 8.3 meV per Co higher. The energy that is given for the best other order counts the lowest of the doubled cells too.", "The splittings leave out spin–orbit coupling, and are between each band and the same band of the other spin at its k-point. A mean splitting is over a mesh of 1,009 k-points that is skewed to keep off the planes where symmetry allows no splitting. The largest splitting found in the top 1 eV of the filled states is 0.14 eV, between −0.42 and −0.27 eV from the Fermi level, at a point near k = (0.32, 0.16, 0.13). Bands are paired in order of energy, which understates a splitting where they cross. By its symmetry, a current is unpolarised in every direction. Here k is in the reciprocal axes of the conventional cell."]}, "run_times": {"this_property": ["r²SCAN single point with band energies (8 atoms, 1,024 k-points, bands at 504 k-points, spin-polarised): 69 s on 16 vCPUs (AMD EPYC).", "r²SCAN single point (8 atoms, 432 k-points, spin-polarised): 31 s on 4 vCPUs (AMD EPYC).", "r²SCAN single point (16 atoms, 216 k-points, spin-polarised): 77 s on 16 vCPUs (AMD EPYC).", "r²SCAN single point, 2 runs (16 atoms, 216 k-points, spin-polarised): 94 s to 2.1 min each on 16 vCPUs.", "r²SCAN single point, 2 runs (16 atoms, 6×6×6 k-mesh, spin-polarised): 2.2 to 2.3 min each on 4 vCPUs (AMD EPYC).", "Together these used 2.0 vCPU-hours."]}}